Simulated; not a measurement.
{"series": "Core levels after adsorption of compounds of B on bare monoclinic HfO₂(-111)", "what_changes": "the ligands", "about": "These values are gathered from the members' own records, and the series may have further members that aren't given here. A pair of members is compared in the methods that have both. The methods disagree on it if two put it in opposite orders, each by more than any stated margin, and it's otherwise too close to tell if one is within that margin. Signs are counted likewise. A percentage is null where the mean size is within the margin. Agreement between methods doesn't show that they're right.", "quantities": [{"quantity": "B 1s binding energy from the clean face's vacuum level, in eV", "methods_and_checks": ["Plane-wave PAW DFT in VASP 6.6.1, as the difference of total energies with and without a core hole, corrected on a surface for the hole's periodic images. Each functional takes the same structure, which r²SCAN+rVV10 in our DFT code relaxed, mostly from a learned potential's proposal. Each element's binding energies are tied to one measured line, so the functionals' agreement on their size shows little, and it's their changes between members that test them. The runs have a frozen core, and on our test molecules r²SCAN's 2p shifts of Al, Si, P and S were on average 6 to 7% larger than all-electron PySCF's, by up to 0.6 eV, and some metals' were off by as large a share or more. A small shift whose initial- and final-state parts nearly cancel can be off by a larger one. A member with unlike atoms of an element gives the sort that its note names. Unless the quantity names an element, that atom can be of another element from one member to the next, as the one that binds comes first. Outside metals each face has its own zero, its vacuum level, so a change of binding energy between faces includes that of their potentials, and spectra wouldn't show it as it stands. Members can differ in their site and coverage, and their own records have the known errors."], "members": [{"member": "BF3", "note": "1s of B in BF3, bonded to 3 F, and to O of the surface; its sort is unchecked against measurements", "r²SCAN": 199.25, "HSE06": 199.17, "PBEsol": 199.15}, {"member": "BCl3", "note": "1s of B in BCl3, bonded to 3 Cl, and to O of the surface; its sort is unchecked against measurements", "r²SCAN": 197.89, "HSE06": 197.87, "PBEsol": 197.89}], "agreement": {"margin": 0.1, "all methods": {"on_each_member's_sign": {"agree": 2, "disagree": 0}, "on_each_pair's_order": {"agree": 1, "disagree": 0}}, "HSE06 against r²SCAN": {"on_each_member's_sign": {"agree": 2, "disagree": 0}, "on_each_pair's_order": {"agree": 1, "disagree": 0}, "mean_difference": -0.05, "mean_absolute_difference_as_percent_of_the_mean_size": 0.0, "mean_absolute_difference_in_changes_between_members_as_percent_of_their_mean_size": 4.4}, "PBEsol against r²SCAN": {"on_each_member's_sign": {"agree": 2, "disagree": 0}, "on_each_pair's_order": {"agree": 1, "disagree": 0}, "mean_difference": -0.05, "mean_absolute_difference_as_percent_of_the_mean_size": 0.0, "mean_absolute_difference_in_changes_between_members_as_percent_of_their_mean_size": 7.4}}}, {"quantity": "shift of the named atom's line from the free molecule's, in eV", "methods_and_checks": ["Plane-wave PAW DFT in VASP 6.6.1, as the difference of total energies with and without a core hole, corrected on a surface for the hole's periodic images. Each functional takes the same structure, which r²SCAN+rVV10 in our DFT code relaxed, mostly from a learned potential's proposal. Each element's binding energies are tied to one measured line, so the functionals' agreement on their size shows little, and it's their changes between members that test them. The runs have a frozen core, and on our test molecules r²SCAN's 2p shifts of Al, Si, P and S were on average 6 to 7% larger than all-electron PySCF's, by up to 0.6 eV, and some metals' were off by as large a share or more. A small shift whose initial- and final-state parts nearly cancel can be off by a larger one. A member with unlike atoms of an element gives the sort that its note names. Unless the quantity names an element, that atom can be of another element from one member to the next, as the one that binds comes first. Outside metals each face has its own zero, its vacuum level, so a change of binding energy between faces includes that of their potentials, and spectra wouldn't show it as it stands. Members can differ in their site and coverage, and their own records have the known errors."], "members": [{"member": "BF3", "note": "1s of B in BF3, bonded to 3 F, and to O of the surface; counted from free BF3's B bonded to 3 F; its sort is unchecked against measurements", "r²SCAN": -3.66, "HSE06": -3.69, "PBEsol": -3.59}, {"member": "BCl3", "note": "1s of B in BCl3, bonded to 3 Cl, and to O of the surface; counted from free BCl3's B bonded to 3 Cl; its sort is unchecked against measurements", "r²SCAN": -2.09, "HSE06": -2.11, "PBEsol": -2.09}], "agreement": {"margin": 0.1, "all methods": {"on_each_member's_sign": {"agree": 2, "disagree": 0}, "on_each_pair's_order": {"agree": 1, "disagree": 0}}, "HSE06 against r²SCAN": {"on_each_member's_sign": {"agree": 2, "disagree": 0}, "on_each_pair's_order": {"agree": 1, "disagree": 0}, "mean_difference": -0.025, "mean_absolute_difference_as_percent_of_the_mean_size": 0.9, "mean_absolute_difference_in_changes_between_members_as_percent_of_their_mean_size": 0.6}, "PBEsol against r²SCAN": {"on_each_member's_sign": {"agree": 2, "disagree": 0}, "on_each_pair's_order": {"agree": 1, "disagree": 0}, "mean_difference": 0.035, "mean_absolute_difference_as_percent_of_the_mean_size": 1.2, "mean_absolute_difference_in_changes_between_members_as_percent_of_their_mean_size": 4.5}}}, {"quantity": "shift from the substrate's own line, of a surface atom that the species has changed, in eV", "methods_and_checks": ["Plane-wave PAW DFT in VASP 6.6.1, as the difference of total energies with and without a core hole, corrected on a surface for the hole's periodic images. Each functional takes the same structure, which r²SCAN+rVV10 in our DFT code relaxed, mostly from a learned potential's proposal. Each element's binding energies are tied to one measured line, so the functionals' agreement on their size shows little, and it's their changes between members that test them. The runs have a frozen core, and on our test molecules r²SCAN's 2p shifts of Al, Si, P and S were on average 6 to 7% larger than all-electron PySCF's, by up to 0.6 eV, and some metals' were off by as large a share or more. A small shift whose initial- and final-state parts nearly cancel can be off by a larger one. A member with unlike atoms of an element gives the sort that its note names. Unless the quantity names an element, that atom can be of another element from one member to the next, as the one that binds comes first. Outside metals each face has its own zero, its vacuum level, so a change of binding energy between faces includes that of their potentials, and spectra wouldn't show it as it stands. Members can differ in their site and coverage, and their own records have the known errors."], "members": [{"member": "BF3", "note": "4f7/2 of surface Hf bonded to 6 O, and to F of the species; its sort is unchecked against measurements", "r²SCAN": 0.25, "HSE06": 0.27, "PBEsol": 0.23}, {"member": "BCl3", "note": "4f7/2 of surface Hf bonded to 6 O, and to Cl of the species; its sort is unchecked against measurements", "r²SCAN": 0.13, "HSE06": 0.15, "PBEsol": 0.1}], "agreement": {"margin": 0.1, "all methods": {"on_each_member's_sign": {"agree": 1, "disagree": 0, "too_close_to_tell": 1}, "on_each_pair's_order": {"agree": 1, "disagree": 0}}, "HSE06 against r²SCAN": {"on_each_member's_sign": {"agree": 2, "disagree": 0}, "on_each_pair's_order": {"agree": 1, "disagree": 0}, "mean_difference": 0.02, "mean_absolute_difference_as_percent_of_the_mean_size": 10.5, "mean_absolute_difference_in_changes_between_members_as_percent_of_their_mean_size": 0.0}, "PBEsol against r²SCAN": {"on_each_member's_sign": {"agree": 1, "disagree": 0, "too_close_to_tell": 1}, "on_each_pair's_order": {"agree": 1, "disagree": 0}, "mean_difference": -0.025, "mean_absolute_difference_as_percent_of_the_mean_size": 13.2, "mean_absolute_difference_in_changes_between_members_as_percent_of_their_mean_size": 8.3}}}]}